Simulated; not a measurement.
{"formula": "BaSnSe2F", "space_group": "P4/nmm", "property": "orbital make-up of the electronic states", "method": {"name": "r²SCAN+rVV10, with Löwdin's projections of the states", "program": "our DFT code", "known_error": "In our tests on 61 crystals, our DFT code and VASP agreed within 0.05 eV on a centre and 1 point on a share nine times in ten, but another choice of orbitals often changes a share by 10 to 60% of itself, and typically moves a centre by 0.1 eV, or by 0.3 for an early metal's d and 0.7 for a metal's p."}, "notes": ["Our DFT code projects the states on free atoms' orbitals, made orthogonal by Löwdin's method, and our own script averages over energy, so counts and shares are approximate.", "A shell's centre is the mean energy of the middle 80% of its filled states, over all its element's atoms, and its marks are the means around their 10% and 90% points. Its count includes its share of the bonds, so a formally empty shell has one too.", "What a shell has below the lowest energy that is counted, as in the 2s bands of N, O and F, is left out, so its count can be short.", "Energies are from the Fermi level, and states are counted down to −12 eV, or −17 for Ba 5p and Sn 5s. A shell may have gaps between its marks, so its centre is a mean and needn't be a level. Weight in a distant band can pull a mark far out, and the centre too.", "Densities of states are of both spins, and are converged to about 5%, except beside narrow peaks and in dips. Those at the Fermi level are averaged over about 0.1 eV, so beside a steep edge they take in its tail.", "The rest of the states lies in shells that aren't named, such as most elements' outer s, or in no orbital, as between the atoms. Most metals' empty p shells aren't projected on, so their neighbours' counts and shares take in part of that weight.", "The empty d shell of Ba is projected on for the shares, and not for the counts.", "The d shell of Ba is wide enough to take in part of the neighbours' states, so its weight at the Fermi level can be too high.", "These states are calculated without spin–orbit coupling, which would split Ba 5p, Se 4p and Sn 5p."], "structure": {"origin_choice": 2, "cell": {"a": 4.201, "c": 14.251}, "sites": [["Ba", "2c", 0.25, 0.25, 0.1104], ["Sn", "2c", 0.25, 0.25, 0.6098], ["Se", "2c", 0.25, 0.25, 0.3985], ["Se", "2c", 0.25, 0.25, 0.7888], ["F", "2a", 0.75, 0.25, 0]], "relaxed_in": "r²SCAN+rVV10", "starting_structure": "a calculated one from the Alexandria database"}, "values": {"filled_shells": {"Ba 5p": {"electrons_per_atom": 5.9, "centre_eV": -11.85, "lower_mark_eV": -12.6, "upper_mark_eV": -10.5}, "Sn 5s": {"electrons_per_atom": 1.6, "centre_eV": -6.59, "lower_mark_eV": -10.8, "upper_mark_eV": -1.1}, "Sn 5p": {"electrons_per_atom": 1.6, "centre_eV": -3.37, "lower_mark_eV": -5.5, "upper_mark_eV": -1.6}, "Se 4p": {"electrons_per_atom": 4.7, "centre_eV": -2.23, "lower_mark_eV": -5.2, "upper_mark_eV": -0.8}, "F 2p": {"electrons_per_atom": 5.8, "centre_eV": -4.59, "lower_mark_eV": -5.0, "upper_mark_eV": -4.1}}, "states_at_the_fermi_level_per_eV_per_atom": 0.31, "mean_states_per_eV_per_atom_in_ranges_from_the_fermi_level": {"−1.5 to 0 eV": 0.51, "−0.3 to 0 eV": 0.28, "0 to 0.3 eV": 0.32, "0 to 1.5 eV": 0.14}, "shares_at_the_fermi_level_percent": {"Se 4p": 60, "Sn 5s": 22, "Sn 5p": 10, "Ba 5d": 3, "the rest": 4}, "states_at_the_fermi_level_per_eV_per_atom_of_its_element": {"Ba 5d": 0.045, "Sn 5s": 0.34, "Sn 5p": 0.15, "Se 4p": 0.47, "F 2p": 0.007}}, "ground_state": {"method": "r²SCAN+rVV10", "program": "our DFT code", "energy_above_hull_meV_per_atom": 106, "magnetic_order": "none"}, "notes_on_the_results": {"notes": ["Within 1.5 eV of the Fermi level the density of states, per eV and atom and averaged over about 0.1 eV, is highest (0.93) at −1.15 eV. It stays above half of that from −2.28 to −0.93 eV, which reaches beyond those 1.5 eV. Unaveraged, it is under 0.002, as in a gap or a very light band, from about +1.09 to +1.29 eV."]}, "run_times": {"this_property": ["Our DFT code, r²SCAN+rVV10 single point with density of states, 2 runs (10 atoms, 243 k-points, 1,280-point k-mesh for the density of states): 18 to 19 s each on 16 vCPUs (AMD EPYC).", "Of these, the runs added for the analysis of the shells (methods run: r²SCAN+rVV10) used 5.1 vCPU-minutes.", "Of these, the runs added for the analysis of the Fermi level (methods run: r²SCAN+rVV10) used 4.8 vCPU-minutes.", "A calculation may also rest on runs that weren't added for it."]}}